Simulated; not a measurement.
{"property": "hyperfine couplings of a paramagnetic defect, as ESR and ENDOR would see them", "host": "polar orthorhombic HfO₂", "formula": "HfO2", "defect": "C on a site of O next to a vacancy of O", "symbol": "C_O–v_O", "charge": 1, "spin_S": "1/2", "lies_on": "site 2 of O's 2 kinds (4 Hf at a mean 2.18 Å in the crystal) and site 2 of O's 2 kinds (4 Hf at a mean 2.18 Å in the crystal)", "method": "Every coupling is calculated by DFT, and not measured, in the plane-wave PAW program VASP 6.6.1 (a patched build), with the tensors as in Szász, Hornos, Marsman and Gali (Phys. Rev. B 88, 075202). Each is under its method's name: the screened hybrid HSE06; DD-PBE0, an unscreened hybrid with a share of 1/ε∞ = 0.212 of exact exchange (with ε∞ from r²SCAN in our DFT code); the meta-GGA r²SCAN; or the GGA PBEsol. With less exact exchange a trapped carrier tends to spread further. The cell has 144 sites, on r²SCAN's lattice from our DFT code, with the Γ point alone, a cutoff of 400 eV and the PAW files C, Hf_sv and O. The starting structure and the spin came from an earlier search over sites, shapes and spins, in r²SCAN and HSE06 in our DFT code. HSE06 relaxed it at that spin, aiming at forces under 0.05 eV/Å. Each method was then made self-consistent at that one structure and spin, from HSE06's orbitals. The contact term includes VASP's perturbative term for the core's polarisation at C and O, which VASP finds with a GGA's potential in every method. It leaves out the frozen core's polarisation at Hf. No quadrupole coupling is given for Hf, as the field gradient there depends too much on the PAW file or on spin–orbit coupling. The calculation is scalar-relativistic, with no spin–orbit coupling, and so has no g shift and no orbital term. It has no vibrations either. Nuclear spins, moments and abundances are from EasySpin's table, after Stone (IAEA INDC(NDS)-0658 and 0650).", "lab_check": "For nuclei other than transition-metal guests' own, the method passed its check against 73 measured couplings of 45 centres: HSE06's median error in a coupling's size was 7%, with 65 within 30%. DD-PBE0's was 7%, r²SCAN's 10% and PBEsol's 19%. HSE06's median error in 16 measured quadrupole couplings' sizes was 8%, and 58 of 71 centres had the point group of their source's model. Signs weren't checked, and many of the measured values were read from abstracts or from others' tables. Another 8 measured centres have no finished calculation.", "known_error": "In tests in HSE06 on a few centres, the largest coupling of the atom with the most spin changed by up to 7% in a cell twice as large (5 centres, in SiC, AlN, Si₃N₄ and HfO₂), by up to 3% with a higher cutoff and finer grids (9 centres), and by under 1% when relaxed further (10). In the first two of those tests, weaker couplings changed by up to 11% and 6%. All of those were at the Γ point. For five more centres in smaller cells of InGaZnO₄, In₂O₃ and ZnO, three of them at a mean-value point, the higher cutoff and finer grids changed none by over 4%. In narrower gaps the spin reaches further, and the errors are larger: for Se⁺ in Si, in PBEsol, 512 sites on a mesh changed the nearest Si's coupling by about 20%, and a weaker one by over a factor of two. Each PAW file was tested on a few small radicals or free ions, against all-electron X2C in PySCF in the same functional, with the coupling's operator by our own code. Each isotope below has VASP's error in a for the worst test with s-like spin, and for the worst with pure p or d spin, whose a comes from polarisation alone, where there was such a test. Those errors are percentages of the all-electron HSE06 value, and a positive one lies on the side away from zero. With p or d spin, much of r²SCAN's and PBEsol's difference from HSE06 in a is this error in the core's treatment, so b and the atoms' spins compare the functionals more fairly. The field gradients weren't tested in that way. Quadrupole couplings of B, Zn, Ga, Ge and In may be somewhat off. Searching 61 defects again, with three times the random moves, found a lower state at 7 of their 183 stable charges (4%).", "definitions": "Couplings are for H = S·A·I, with the state's whole spin S, and include the sign of the isotope's magnetic moment. The isotropic part a is the contact term. The axial part b is half of the dipolar principal value of largest size, so an axial tensor has a + 2b along its axis and a − b across it. At g = 2, 28.0 MHz splits a line by 1 mT. Vzz is the electric field gradient's principal value of largest size, and η is |Vxx − Vyy|/|Vzz|. In the methods other than HSE06, b and Vzz are from the principal values whose axes lie nearest to HSE06's. An atom's spin is the net spin, in electrons, of all the space that is nearer to it than to any other atom, so a vacancy's is shared among its neighbours. The parts by angular momentum are those within its PAW sphere, which misses much of a diffuse orbital and can take in some of a neighbour's. Places are in Å from the defect's middle. They and the axes are in the Cartesian frame of the primitive cell below. A small v is a vacancy.", "notes": ["In the search this charge was never the lowest, at any Fermi level in the gap, so it would be seen only out of equilibrium, as after light or irradiation.", "In the search for starts this host's cell held electrons even around isovalent Zr, so a weakly held electron may be partly the host's own."], "structure_in_HSE06": {"in_words": "One C lies 0.43 Å from a 4-fold site of O, with 4 Hf at 2.15 to 2.44 Å and 4 O at 2.51 to 2.78 Å. A 4-fold site of O is empty, 2.11 Å from the C.", "atoms_as_element_x_y_z_spin": ["C -0.08 -0.01 -1.05 0.69", "Hf -1.31 1.51 -0.16 0.01", "Hf 1.64 -1.07 -0.25 0.01", "O -0.08 0.04 3.32 0.00", "Hf -1.47 -0.93 -2.67 0.04", "Hf 1.26 1.54 2.46 0.00", "O -0.53 2.26 1.63 0.00", "Hf 1.11 1.37 -2.66 0.04", "Hf -1.60 -1.10 2.43 0.00", "O 0.54 2.42 -0.95 0.08", "O -2.43 0.29 1.10 0.00", "O 2.61 0.41 1.06 0.00", "O -0.59 -2.60 1.56 0.00", "O 2.61 0.40 -1.50 0.02", "O -2.80 0.41 -1.44 0.01", "O -2.04 -1.99 -0.93 0.04", "O 1.99 -1.94 1.63 0.00", "O 0.65 -2.74 -0.90 0.03", "O 0.09 0.02 -3.94 0.00"]}, "spin_on_all_atoms_by_element": {"HSE06": {"C": 0.69, "Hf": 0.1, "O": 0.2}, "DD-PBE0": {"C": 0.69, "Hf": 0.11, "O": 0.2}, "r²SCAN": {"C": 0.69, "Hf": 0.1, "O": 0.21}, "PBEsol": {"C": 0.63, "Hf": 0.12, "O": 0.25}}, "isotopes": {"¹³C": {"I": "1/2", "γ/2π_MHz/T": 10.708, "natural_abundance_percent": 1.07, "tests_on_radicals": {"with s-like spin": {"all_electron_a_in_HSE06_MHz": 288, "VASP's_error_percent": {"HSE06": 1, "r²SCAN": 9, "PBEsol": 5}}, "with pure p spin": {"all_electron_a_in_HSE06_MHz": 83.2, "VASP's_error_percent": {"HSE06": 5, "r²SCAN": 40, "PBEsol": 19}}, "VASP's_error_in_b_in_HSE06_percent": 3}}, "¹⁷⁷Hf": {"I": "7/2", "γ/2π_MHz/T": 1.728, "Q_barn": 3.37, "natural_abundance_percent": 18.6, "tests_on_radicals": {"with pure d spin": "none", "with s-like spin": {"all_electron_a_in_HSE06_MHz": 511, "VASP's_error_percent": {"HSE06": 10, "r²SCAN": 10, "PBEsol": 12}}, "VASP's_error_in_b_in_HSE06_percent": -7}}, "¹⁷O": {"I": "5/2", "γ/2π_MHz/T": -5.774, "Q_barn": -0.0256, "natural_abundance_percent": 0.038, "tests_on_radicals": {"with s-like spin": {"all_electron_a_in_HSE06_MHz": -275, "VASP's_error_percent": {"HSE06": 3, "r²SCAN": 15, "PBEsol": 6}}, "with pure p spin": {"all_electron_a_in_HSE06_MHz": -58.8, "VASP's_error_percent": {"HSE06": 5, "r²SCAN": 69, "PBEsol": 19}}, "VASP's_error_in_b_in_HSE06_percent": 2}}}, "about_the_shells": "No symmetry was imposed on the runs. The approximate point group has those of the crystal's operations that keep the nearby atoms within 0.07 Å (0.2 Å in a flexible network, if its bonds match), and the main spins and their couplings within 15%, in HSE06 or on a mesh if one was run. Spins and tensors are averaged over it, since the supercell and its k-point often have less symmetry than the defect. Where they split like nuclei by more than that, the group found is too low. A shell is the nuclei of one element that lie about as far from the defect's middle and whose principal values match within about 5% of the largest, by symmetry or by chance. Its values are their mean, and its place, neighbours and axis are those of one of them. Only the defect's own atoms, those with the most spin and the most strongly coupled are given, and none that lies nearly as close to the defect's image in the next cell. The values are for one frozen structure, whose spin can be gathered on fewer atoms than ESR finds. A real centre that hops or tunnels between like distortions shows their average, and one on another of the host's sites may differ.", "approximate_point_group": "C1", "shells": [{"nucleus": "¹³C", "count": 1, "role": "the defect's own and the one with the most spin in HSE06", "place_Å": "-0.08 -0.01 -1.05", "neighbours": "4 Hf at 2.15 to 2.44 Å", "spin_on_each_atom": {"HSE06": 0.694, "DD-PBE0": 0.688, "r²SCAN": 0.685, "PBEsol": 0.631}, "spin_in_its_sphere_in_HSE06": {"s": 0.017, "p": 0.338}, "isotropic_a_MHz": {"HSE06": 39.5, "DD-PBE0": 37.9, "r²SCAN": 93.4, "PBEsol": 39.5}, "core's_part_of_a_in_HSE06_MHz": -68.5, "axial_b_MHz": {"HSE06": 57.8, "DD-PBE0": 57.5, "r²SCAN": 59.1, "PBEsol": 52.1}, "principal_values_in_HSE06_MHz": [155, -19.3, -17.2], "axis_of_b_in_HSE06": "0.57 0.82 -0.07"}, {"nucleus": "¹⁷⁷Hf", "count": 1, "place_Å": "-1.47 -0.93 -2.67", "from_the_nearest_atom_with_the_most_spin_Å": 2.32, "neighbours": "6 O at 2.06 to 2.25 Å and 1 C at 2.32 Å", "spin_on_each_atom": {"HSE06": 0.043, "DD-PBE0": 0.043, "r²SCAN": 0.042, "PBEsol": 0.043}, "spin_in_its_sphere_in_HSE06": {"s": 0.002, "p": 0.003, "d": 0.032}, "isotropic_a_MHz": {"HSE06": 64.8, "DD-PBE0": 64.2, "r²SCAN": 60.0, "PBEsol": 56.8}, "axial_b_MHz": {"HSE06": 6.47, "DD-PBE0": 6.5, "r²SCAN": 6.21, "PBEsol": 6.28}, "principal_values_in_HSE06_MHz": [77.7, 58.7, 58.0], "axis_of_b_in_HSE06": "0.70 0.12 0.70"}, {"nucleus": "¹⁷O", "count": 1, "place_Å": "0.54 2.42 -0.95", "from_the_nearest_atom_with_the_most_spin_Å": 2.51, "neighbours": "3 Hf at 2.02 to 2.21 Å", "spin_on_each_atom": {"HSE06": 0.077, "DD-PBE0": 0.078, "r²SCAN": 0.079, "PBEsol": 0.09}, "spin_in_its_sphere_in_HSE06": {"s": 0.005, "p": 0.06}, "isotropic_a_MHz": {"HSE06": -41.3, "DD-PBE0": -40.5, "r²SCAN": -45.0, "PBEsol": -35.8}, "core's_part_of_a_in_HSE06_MHz": 9.64, "axial_b_MHz": {"HSE06": -12.1, "DD-PBE0": -12.2, "r²SCAN": -12.5, "PBEsol": -13.5}, "principal_values_in_HSE06_MHz": [-65.5, -29.4, -29.1], "axis_of_b_in_HSE06": "0.17 0.98 -0.11", "quadrupole_coupling_eQVzz/h_MHz": {"HSE06": 2.0, "DD-PBE0": 1.96, "r²SCAN": 1.85, "PBEsol": 1.76}, "η_in_HSE06": 0.14}, {"nucleus": "¹⁷⁷Hf", "count": 1, "place_Å": "1.11 1.37 -2.66", "from_the_nearest_atom_with_the_most_spin_Å": 2.44, "neighbours": "6 O at 2.06 to 2.34 Å and 1 C at 2.44 Å", "spin_on_each_atom": {"HSE06": 0.04, "DD-PBE0": 0.039, "r²SCAN": 0.038, "PBEsol": 0.036}, "spin_in_its_sphere_in_HSE06": {"s": 0.001, "p": 0.004, "d": 0.026}, "isotropic_a_MHz": {"HSE06": 33.7, "DD-PBE0": 32.6, "r²SCAN": 31.3, "PBEsol": 24.2}, "axial_b_MHz": {"HSE06": 7.44, "DD-PBE0": 7.43, "r²SCAN": 7.22, "PBEsol": 6.9}, "principal_values_in_HSE06_MHz": [48.6, 26.6, 25.9], "axis_of_b_in_HSE06": "0.58 0.65 -0.49"}, {"nucleus": "¹⁷O", "count": 1, "place_Å": "-2.04 -1.99 -0.93", "from_the_nearest_atom_with_the_most_spin_Å": 2.78, "neighbours": "3 Hf at 2.03 to 2.13 Å", "spin_on_each_atom": {"HSE06": 0.043, "DD-PBE0": 0.044, "r²SCAN": 0.045, "PBEsol": 0.052}, "spin_in_its_sphere_in_HSE06": {"s": 0.002, "p": 0.031}, "isotropic_a_MHz": {"HSE06": -12.9, "DD-PBE0": -12.4, "r²SCAN": -15.3, "PBEsol": -9.36}, "core's_part_of_a_in_HSE06_MHz": 5.2, "axial_b_MHz": {"HSE06": -6.53, "DD-PBE0": -6.64, "r²SCAN": -6.99, "PBEsol": -7.47}, "principal_values_in_HSE06_MHz": [-25.9, -6.4, -6.25], "axis_of_b_in_HSE06": "0.70 0.65 0.29", "quadrupole_coupling_eQVzz/h_MHz": {"HSE06": 1.62, "DD-PBE0": 1.56, "r²SCAN": 1.44, "PBEsol": 1.16}, "η_in_HSE06": 0.38}, {"nucleus": "¹⁷⁷Hf", "count": 1, "place_Å": "1.64 -1.07 -0.25", "from_the_nearest_atom_with_the_most_spin_Å": 2.18, "neighbours": "5 O at 2.04 to 2.20 Å and 1 C at 2.18 Å", "spin_on_each_atom": {"HSE06": 0.007, "DD-PBE0": 0.008, "r²SCAN": 0.005, "PBEsol": 0.012}, "spin_in_its_sphere_in_HSE06": {"s": -0.001, "d": 0.005}, "isotropic_a_MHz": {"HSE06": -22.9, "DD-PBE0": -22.3, "r²SCAN": -29.5, "PBEsol": -17.7}, "axial_b_MHz": {"HSE06": 1.01, "DD-PBE0": 1.01, "r²SCAN": 1.02, "PBEsol": 0.94}, "principal_values_in_HSE06_MHz": [-24.4, -23.5, -20.9], "axis_of_b_in_HSE06": "0.48 0.87 -0.12"}, {"nucleus": "¹⁷⁷Hf", "count": 1, "place_Å": "1.46 4.08 -0.23", "from_the_nearest_atom_with_the_most_spin_Å": 4.45, "neighbours": "7 O at 2.02 to 2.25 Å", "spin_on_each_atom": {"HSE06": 0.007, "DD-PBE0": 0.007, "r²SCAN": 0.007, "PBEsol": 0.009}, "spin_in_its_sphere_in_HSE06": {"p": 0.001, "d": 0.006}, "isotropic_a_MHz": {"HSE06": 18.4, "DD-PBE0": 18.9, "r²SCAN": 19.5, "PBEsol": 21.2}, "axial_b_MHz": {"HSE06": 1.51, "DD-PBE0": 1.55, "r²SCAN": 1.53, "PBEsol": 1.92}, "principal_values_in_HSE06_MHz": [21.4, 17.0, 16.8], "axis_of_b_in_HSE06": "0.48 0.71 0.52"}, {"nucleus": "¹⁷⁷Hf", "count": 1, "place_Å": "-1.31 1.51 -0.16", "from_the_nearest_atom_with_the_most_spin_Å": 2.15, "neighbours": "6 O at 1.99 to 2.84 Å and 1 C at 2.15 Å", "spin_on_each_atom": {"HSE06": 0.005, "DD-PBE0": 0.005, "r²SCAN": 0.004, "PBEsol": 0.009}, "spin_in_its_sphere_in_HSE06": {"d": 0.004}, "isotropic_a_MHz": {"HSE06": -14.5, "DD-PBE0": -13.9, "r²SCAN": -20.1, "PBEsol": -10.6}, "axial_b_MHz": {"HSE06": -0.72, "DD-PBE0": -0.73, "r²SCAN": -0.62, "PBEsol": -0.82}, "principal_values_in_HSE06_MHz": [-15.9, -14.4, -13.2]}], "agreement_between_methods": {"about": "Each is against HSE06. The overlap is 1 − Σ|s − s′|/Σ(|s| + |s′|) over all atoms, and is 1 where their spins are the same. The counts and the mean are over the shells above that have a principal value of 5 MHz or more in HSE06, and the mean is of the changes' sizes, in the principal value whose axis lies nearest to that of HSE06's largest. DD-PBE0 has nearly HSE06's share of exact exchange in this host, so their agreement is little test.", "DD-PBE0": {"overlap_of_the_atoms'_spins": 0.99, "shells_with_the_same_sign_of_a": "8 of 8", "same_strongest_shell": true, "mean_change_in_the_largest_principal_value_percent": 2}, "r²SCAN": {"overlap_of_the_atoms'_spins": 0.98, "shells_with_the_same_sign_of_a": "8 of 8", "same_strongest_shell": true, "mean_change_in_the_largest_principal_value_percent": 17}, "PBEsol": {"overlap_of_the_atoms'_spins": 0.93, "shells_with_the_same_sign_of_a": "8 of 8", "same_strongest_shell": true, "mean_change_in_the_largest_principal_value_percent": 14}}, "host_crystal": {"space_group": "Pca2_1", "primitive_cell_Å": ["0.0000 5.0301 0.0000", "0.0000 0.0000 5.0588", "5.2461 0.0000 0.0000"], "supercell_matrix": [[-2, 1, -1], [1, -2, -1], [-1, -2, 1]], "nearest_image_Å": 12.4}, "run_times": ["a rough start in PBEsol or PBEsol+U, an HSE06 relaxation, and the couplings in HSE06 and then in the three other methods, in VASP (143 atoms): 6,223 s on 16 vCPUs (Intel Xeon)."]}